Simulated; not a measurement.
{"formula": "BaP2", "space_group": "P2_1/c", "property": "spin–orbit splittings at the band edges", "method": {"name": "r²SCAN with spin–orbit coupling", "program": "dft", "known_error": "In our tests on 11 semiconductors with no atom heavier than tellurium, r²SCAN's split-off energies were typically 5% under the measured ones (in Carrier and Wei, arXiv:cond-mat/0403409), while its gaps are usually too narrow, and its spin splittings have had only one test against measurement (Sakano et al., arXiv:1205.3005)."}, "notes": ["The bands, and so the gap, were made self-consistent with spin–orbit coupling, with no atom moved.", "The crystal has an inversion, which with time reversal keeps every level twofold, so no band's spins are split."], "caution": "The crystal's structure or ground state is in some doubt; see the notes after the results.", "values": {"r²SCAN_gap_without_the_coupling_eV": 0.75, "r²SCAN_gap_with_the_coupling_eV": 0.75, "valence_top_at": "Γ", "conduction_bottom_at": "Γ", "valence_spin_splitting_meV": 0, "valence_spin_splitting_coefficient_α_eV_Å": 0, "conduction_spin_splitting_meV": 0, "conduction_spin_splitting_coefficient_α_eV_Å": 0}, "structure": {"cell": {"a": 6.373, "b": 12.168, "c": 7.71, "beta": 126.72}, "sites": [["Ba", "2a", 0, 0, 0], ["Ba", "4e", 0.273, 0.161, 0.6663], ["P", "4e", 0.1765, 0.7054, 0.3478], ["P", "4e", 0.3196, 0.6261, 0.9685], ["P", "4e", 0.432, 0.6077, 0.3047]], "relaxed_in": "r²SCAN+rVV10", "starting_structure": "a calculated one from the Materials Project"}, "ground_state": {"method": "r²SCAN+rVV10", "program": "dft", "energy_above_hull_meV_per_atom": 0, "magnetic_order": "none"}, "notes_on_the_results": {"notes": ["Without the coupling, neither edge is a threefold level that lies clear of the other bands, so no split-off energy is given.", "The remaining notes are on the crystal's structure and ground state.", "At its size, the gap in r²SCAN+rVV10 is typically 20 to 40% too narrow, by our tests, and can be under half the real one."]}, "run_times": {"this_property": ["r²SCAN single point (18 atoms, 18 k-points): 5 s on 4 vCPUs (AMD EPYC).", "r²SCAN single point (18 atoms, 84 k-points): 13 s on 16 vCPUs (AMD EPYC).", "r²SCAN single point with band energies (18 atoms, 48 k-points, bands at 122 k-points): 11 s on 16 vCPUs (AMD EPYC).", "r²SCAN single point with band energies (18 atoms, 48 k-points, bands at 5 k-points): 23 s on 4 vCPUs (Intel Xeon).", "r²SCAN+SOC single point with band energies (18 atoms, 40 k-points, with a search for the band edges): 14 min on 16 vCPUs (AMD EPYC).", "Together these used 3.9 vCPU-hours."]}}